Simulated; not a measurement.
{"formula": "InGeTe3", "space_group": "R-3", "property": "large polarons", "method": {"name": "r²SCAN+rVV10, by Fröhlich's model and Feynman's solution of it, from the band masses, the Born charges and the vibrations at Γ, with the response to a field in r²SCAN", "program": "dft", "known_error": "In our tests on six simple semiconductors and halides, the electrons' coupling lay within 20% of the value that follows from measurements in five (listed by Devreese, arXiv:cond-mat/0004497) and was half of it in CuCl (whose measured phonon we took from memory), and holes, edges of d or f bands and compounds of Pb, Bi or Po weren't tested."}, "notes": ["Spin–orbit coupling is left out. Where an edge is made of the levels of In or Te, other than s levels, it can change that carrier's mass severalfold, and the other values change with the mass.", "Masses are in electron masses, at the polar phonons' energy from each band edge, and α is the Fröhlich coupling. The model leaves out short-range forces, which can trap a carrier whatever its α.", "Here k is in the reciprocal vectors of the cell that is given.", "The remaining notes are on the crystal's structure and ground state.", "Without spin–orbit coupling, a narrow gap in r²SCAN+rVV10 of a compound of Sb, Te, Hg or Tl can be too wide as well as too narrow.", "With spin–orbit coupling a gap in r²SCAN+rVV10 is usually too narrow, so it needn't be nearer the real one than the gap without."], "caution": "Some of these results are doubtful; see the notes after them.", "values": {"electron_frohlich_coupling": null, "electron_polaron_binding_meV": null, "electron_polaron_mass_m_e": null, "hole_frohlich_coupling": null, "hole_polaron_binding_meV": null, "hole_polaron_mass_m_e": null, "mean_longitudinal_polar_phonon_meV": 16}, "structure": {"cell": {"a": 7.144, "c": 21.591}, "sites": [["In", "6c", 0, 0, 0.1664], ["Ge", "6c", 0, 0, 0.4442], ["Te", "18f", 0.0012, 0.348, 0.4119]], "relaxed_in": "r²SCAN+rVV10", "starting_structure": "a calculated one from the Open Quantum Materials Database"}, "ground_state": {"method": "r²SCAN+rVV10", "program": "dft", "energy_above_hull_meV_per_atom": 0, "magnetic_order": "none"}, "notes_on_the_results": {"notes": ["ε∞ is 11.80 and ε₀ is 17.9, and 1/ε∞ − 1/ε₀, as a mean over directions, is 0.0271. The longitudinal polar modes that screen most lie between 11 and 29 meV.", "Electrons, at Γ: the conductivity mass is 0.10, and α uses ⟨√m⟩² = 0.11. Summed over the polar modes, α is 0.26, and with a mean phonon of 16 meV the length √(ħ/2mω) is 46.6 Å. The polaron is bound by 4.2 meV, and its mass is 0.11. None of these numbers for the electrons counts as a value, since in r²SCAN+rVV10 another valley at a point near k = (0, 0, 1.5), or a flat stretch of the band, lies within 0.05 eV of their edge, and the model leaves that out.", "Holes, at the zone-boundary point k = (0, 0.5, 1): the conductivity mass is 0.54, and α uses ⟨√m⟩² = 0.57. Summed over the polar modes, α is 0.61, and with a mean phonon of 16 meV the length √(ħ/2mω) is 20.4 Å. The polaron is bound by 9.8 meV, and its mass is 0.60. None of these numbers for the holes counts as a value, since in r²SCAN+rVV10 another valley at a point near k = (0.19, −0.09, 0.41), or a flat stretch of the band, lies within 0.05 eV of their edge, and the model leaves that out.", "With so narrow a calculated gap, ε∞ and a light band's mass can be far off, and the polarons' values with them."]}, "run_times": {"this_property": ["r²SCAN+rVV10 finite-difference Γ-point phonons with their ground state (10 atoms, 81 k-points): 65 s on 16 vCPUs (AMD EPYC).", "r²SCAN DFPT permittivity and Born charges with their ground state (10 atoms, 81 k-points, 9×9×9 k-mesh for the density and further k-points of its own for the field's response): 2.2 min on 16 vCPUs (AMD EPYC).", "r²SCAN+rVV10 single point with band energies, 5 runs (10 atoms, 81 k-points): from 8 s (bands at 41 k-points) to 22 s (bands at 189 k-points) on 16 vCPUs (AMD EPYC), summing to 60 s.", "r²SCAN+rVV10 single point with band energies, 2 runs (10 atoms, 81 k-points): 12 s (bands at 7 k-points) and 13 s (bands at 20 k-points) on 4 vCPUs (AMD EPYC).", "Together these used 70 vCPU-minutes."]}}